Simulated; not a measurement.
{"formula": "Mn5Si3O12", "space_group": "I4_1/acd", "property": "relaxed structure and ground state", "method": {"name": "RPBE", "program": "dft", "in_general": "The crystal is relaxed with density functional theory in a plane-wave PAW code, using RPBE, a GGA functional, with spin. DFT starts from a learned potential's guess (PET-MAD or PET-OMat) where that lies near the starting structure, and from the starting structure too where the guess goes far. A few collinear magnetic orders are tried wherever a moment survives, and the relaxation keeps the starting symmetry unless such an order lowers it. All this is at 0 K, for perfectly ordered crystals, without zero-point energy, spin–orbit coupling, a Hubbard U or long-range dispersion forces."}, "structure": {"origin_choice": 2, "cell": {"a": 11.758, "c": 12.734}, "sites": [["Mn", "8b", 0, 0.25, 0.125], ["Mn", "16c", 0, 0, 0], ["Mn", "16e", 0.121, 0, 0.25], ["Si", "8a", 0, 0.25, 0.375], ["Si", "16e", 0.3763, 0, 0.25], ["O", "32g", 0.0343, 0.0576, 0.6644], ["O", "32g", 0.0487, 0.1524, 0.9585], ["O", "32g", 0.1554, 0.0315, 0.4542]], "relaxed_in": "RPBE", "starting_structure": "a measured one from the Crystallography Open Database", "before_relaxation": {"space_group": "Ia-3d", "cell": {"a": 11.801}, "sites": [["Mn", "16a", 0, 0, 0], ["Mn", "24c", 0.125, 0, 0.25], ["Si", "24d", 0.375, 0, 0.25], ["O", "96h", 0.0362, 0.0516, 0.6569]]}}, "values": {"volume_Å3_per_atom": 11.0, "density_g_per_cm3": 4.16, "formation_energy_eV_per_atom": -1.89, "band_gap_eV": 0.66, "least_direct_gap_eV": 0.66, "magnetic_order": "ferrimagnetic", "net_spin_moment_μB_per_formula_unit": 3.0, "largest_atomic_spin_moment_μB": 4.35}, "measured": ["Measured at 298 K, in space group Ia-3d: a = 11.801 Å (Arlt et al., Physics and Chemistry of Minerals, 1998; COD 9006585). That crystal was made under high pressure. The relaxed volume is 7.1% larger. The relaxed crystal is less symmetric than the measured one: its cell's shape differs by strains of up to 5.3%, and its atoms are displaced by up to 0.12 Å."], "notes_on_the_results": {"notes": ["Relaxed Mn₅Si₃O₁₂: space group I4_1/acd, 80 atoms in the primitive cell, 11.00 Å³ per atom, 4.16 g/cm³", "The crystal began in space group Ia-3d with 80 atoms in the primitive cell, and lost some of that symmetry.", "Neighbours: Mn1 and Mn3 have 8 O at 2.23 to 2.66 Å. Mn2 has 6 O (4 at 1.95 and 2 at 2.24 Å) [MnO₆ octahedron, uneven bonds, angles 87 to 93°]. Si1 and Si2 have 4 O at 1.66 to 1.68 Å [SiO₄ tetrahedron, angles 97 to 118°]. O1 has 1 Si at 1.66 Å and 3 Mn (1 at 2.23, 1 at 2.24 and 1 at 2.35 Å). O2 has 1 Si at 1.67 Å and 3 Mn (1 at 1.95, 1 at 2.44 and 1 at 2.48 Å). O3 has 1 Si at 1.68 Å and 3 Mn (1 at 1.95, 1 at 2.27 and 1 at 2.66 Å). The shortest Mn–Si distance is 2.88 Å, Mn–Mn 3.31 Å and Si–Si 3.65 Å.", "Formation energy: −1.890 eV per atom, from α-Mn (space group I-43m, taken as ferrimagnetic, unlike the real metal), Si (space group Fd-3m) and O₂ molecules.", "Magnetism: undecided, since the lowest states are too close to rank with confidence. One has opposed spins and no net moment, and the results here are for another, which is ferrimagnetic, with a net moment of 3.00 μB per formula unit (μ₀M = 0.159 T). Spins are opposed in all of the Mn2–Mn3 pairs at 3.30 Å and in none at 3.32 Å. The moments within atomic spheres, whose radii are about 0.4 of each atom's shortest bond and so grow with it, are Mn2 3.27; Mn1 −4.35; Mn3 ±4.23; O1 0.05 and 0.00 μB.", "This is the lowest state found from 88 collinear starts. On the structure to which parallel spins first relaxed, rougher runs with fewer k-points give the states these energies in meV per Mn, by the share of Mn–Mn pairs that are opposed: half at 3.37 Å, 1/3 at 5.63 Å and 1/3 at 6.02 Å, −7.6; this order (2/3 at 3.37 Å, 1/3 at 5.63 Å and 2/9 at 6.02 Å), −7.5; half at 3.37 Å, 1/3 at 5.63 Å and 2/9 at 6.02 Å, −7.3; half at 3.37 Å, 2/3 at 5.63 Å and 1/9 at 6.02 Å, −7.2; all at 3.37 Å, none at 5.63 Å and none at 6.02 Å, −1.1; parallel, 0. With each relaxed and with the full k-points, this state lies 7.9 meV per Mn below parallel spins. The order that is lowest in the list ends 1.6 meV per Mn above this one. The list leaves out further states, from −7.0 up.", "Parallel spins gain 58 meV per Mn on leaving the crystal's symmetry, under which the electrons share a degenerate level's orbitals equally. That comes from filling some of those orbitals rather than others, together with the distortion, and mostly from the filling if the atoms hardly move. The comparison of the orders allows for it.", "Band gap (RPBE): 0.66 eV, direct, at a point near k = (0.45, 0, 0). Both edges belong to the majority spin. The conduction bands are as low at a point near k = (0.63, 0, 0.05), to within 0.01 eV. Here k is in the reciprocal axes of the conventional cell."]}, "run_times": {"this_calculation": ["The learned potential PET-OMat, first guess at the structure, which DFT may not use (80 atoms): 8 s on 4 vCPUs (Intel Xeon).", "RPBE single point, 101 runs (spin-polarised): from 11 s to 4.7 min (both of those: 80 atoms, 3×3×3 k-mesh, light settings) on 16 vCPUs, summing to 78 min.", "RPBE relaxation, 6 runs (80 atoms, spin-polarised): from 44 s (4×4×4 k-mesh, 6 steps) to 15 min (4×4×4 k-mesh, 13 steps) on 16 vCPUs, summing to 40 min.", "RPBE single point with band energies, 2 runs (80 atoms, 75 k-points, spin-polarised): 2.1 min (bands at 31 k-points) and 5.8 min (bands at 38 k-points) on 16 vCPUs.", "Together these used 34 vCPU-hours."]}}